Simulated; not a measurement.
{"formula": "MgTe", "space_group": "P6_3/m", "property": "electric field gradients and quadrupole couplings", "method": {"name": "r²SCAN+rVV10", "program": "dft", "known_error": "In our tests on 74 crystals, 83 quadrupole couplings of various elements lay typically 10% from the measured ones, and within 25% four times in five, though small ones can be far off."}, "notes": ["The gradients are for atoms at rest. Vzz is the tensor's principal value of largest size. A coupling is the size of eQVzz/h, for the isotope's tabulated quadrupole moment Q (Stone, IAEA, INDC(NDS)-0833, 2021).", "Spin–orbit coupling is left out, which can move the gradients at and beside Te. In our tests it moved some heavy elements' by next to nothing, and Bi's in Bi₂Se₃ by over half.", "The remaining notes are on the crystal's structure and ground state.", "The gap in r²SCAN+rVV10 is typically 20 to 30% too narrow, by our tests.", "With spin–orbit coupling a gap in r²SCAN+rVV10 is usually too narrow, so it needn't be nearer the real one than the gap without."], "caution": "Some of these results are doubtful; see the notes after them.", "values": {"sites": {"Mg": {"Vzz_1e21_V_per_m2": 0.41, "asymmetry": 0.84, "Vzz_axis": "at right angles to c", "isotope": "25Mg", "quadrupole_coupling_size_MHz": 1.97, "highest_NQR_line_MHz": 0.534}, "Te": {"Vzz_1e21_V_per_m2": -6.62, "asymmetry": 0.65}}}, "structure": {"cell": {"a": 10.948, "c": 4.629}, "sites": [["Mg", "6h", 0.0685, 0.4217, 0.25], ["Te", "6h", 0.0918, 0.6903, 0.25]], "relaxed_in": "r²SCAN+rVV10", "starting_structure": "a calculated one from the Alexandria database"}, "ground_state": {"method": "r²SCAN+rVV10", "program": "dft", "energy_above_hull_meV_per_atom": 101, "magnetic_order": "none"}, "notes_on_the_results": {"notes": ["Where the asymmetry is near 1, Vzz's sign and axis say little.", "The remaining notes are on the crystal's structure and ground state.", "The crystal lies 101 meV per atom above another structure of this formula, a measured one (COD 1538744) in space group P6_3mc."]}, "run_times": {"this_property": ["r²SCAN+rVV10 single point with electric field gradients (12 atoms, 128 k-points): 18 s on 4 vCPUs (AMD EPYC)."]}}